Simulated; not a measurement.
{"formula": "C6H8N2O2", "space_group": "P-1", "property": "band gap", "method": {"name": "HSE06, without phonons or spin–orbit coupling, but for the values that name the coupling", "program": "dft", "known_error": "In our tests on crystals of molecules or rare-gas atoms, HSE06's gap was 2 to 4.6 eV narrower than our G₀W₀'s and 3.8 narrower than one measured band gap, though 0.3 above one edge of absorption."}, "notes": ["HSE06's band edges were sought on its k-mesh, at points where the ground state's bands lie at or near their edges, and where its own levels pointed to a narrower gap. So a place that symmetry doesn't fix is usually taken from those bands, and is only rough.", "Coordinates of k are in the reciprocal axes of the conventional cell."], "structure": {"cell": {"a": 3.788, "b": 5.698, "c": 14.15, "alpha": 100.56, "beta": 96.58, "gamma": 90.84}, "sites": [["C", "2i", 0.0206, 0.2163, 0.224], ["C", "2i", 0.1367, 0.5085, 0.3819], ["C", "2i", 0.1744, 0.4439, 0.2763], ["C", "2i", 0.2366, 0.3065, 0.0771], ["C", "2i", 0.255, 0.7636, 0.4284], ["C", "2i", 0.3415, 0.5853, 0.2268], ["H", "2i", 0.048, 0.9934, 0.9144], ["H", "2i", 0.1416, 0.5254, 0.6093], ["H", "2i", 0.1125, 0.892, 0.391], ["H", "2i", 0.2057, 0.8011, 0.504], ["H", "2i", 0.2837, 0.3807, 0.4194], ["H", "2i", 0.4625, 0.7591, 0.2591], ["H", "2i", 0.5027, 0.6241, 0.0931], ["H", "2i", 0.4615, 0.2035, 0.5733], ["O", "2i", 0.1475, 0.9271, 0.7416], ["O", "2i", 0.2645, 0.2469, 0.9891], ["N", "2i", 0.0672, 0.164, 0.126], ["N", "2i", 0.3729, 0.5175, 0.1302]], "relaxed_in": "r²SCAN+rVV10", "starting_structure": "a measured one from the Crystallography Open Database"}, "values": {"band_gap_eV": 4.5, "gap_type": "indirect", "valence_top_at": "zone-boundary point k = (0.5, −0.5, 0)", "conduction_bottom_at": "near k = (0.04, −0.33, 0.33)", "least_direct_gap_eV": 4.65, "least_direct_gap_at": "zone-boundary point k = (0, 0.5, 0)", "band_gap_with_spin_orbit_eV": 4.5}, "ground_state": {"method": "r²SCAN+rVV10", "program": "dft", "energy_above_hull_meV_per_atom": 115, "band_gap_eV": 3.64, "magnetic_order": "none"}, "notes_on_the_results": {"notes": ["Spin–orbit coupling doesn't change the gap in r²SCAN on this structure, and so is taken not to change HSE06's.", "The remaining notes are on the crystal's structure and ground state.", "Its volume ends 6% smaller than in the measured structure from which it began. The calculation leaves out thermal and zero-point expansion."]}, "run_times": {"this_property": ["HSE06 single point with band energies (36 atoms, 24 k-points, bands at 5 k-points): 10 s on 16 vCPUs (AMD EPYC).", "r²SCAN single point (36 atoms, 36 k-points): 13 s on 4 vCPUs (Intel Xeon 6975P-C).", "r²SCAN single point (36 atoms, 140 k-points): 15 s on 16 vCPUs (Intel Xeon).", "r²SCAN single point with band energies, 2 runs (36 atoms, 36 k-points): 10 s (bands at 159 k-points) and 20 s (bands at 61 k-points) on 16 vCPUs (Intel Xeon).", "r²SCAN+SOC single point with band energies (36 atoms, 36 k-points, with a search for the band edges over many further k-points): 32 s on 16 vCPUs (Intel Xeon).", "Together these used 24 vCPU-minutes.", "Of these, the runs added for a study of the band edges with spin–orbit coupling (methods run: r²SCAN, r²SCAN+SOC) used 21 vCPU-minutes.", "A calculation may also rest on runs that weren't added for it."]}}